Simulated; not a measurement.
{"material": "A free film of monoclinic (P2₁/c) ZrO2 with (010) faces, 6 layers of cations thick, with its lattice free, bare", "series": ["A free film of monoclinic (P2₁/c) ZrO2 with (010) faces, 6 layers of cations thick, bare. What changes is the strain.", "A free film of ZrO2 with faces that come from the fluorite cube's {100}, 6 layers of cations thick, with its lattice free, bare. What changes is the phase and its face.", "A free film of a compound in the phase monoclinic (P2₁/c) with (010) faces, 6 layers of cations thick, with its lattice free, bare. What changes is the compound."], "method": "Plane-wave PAW DFT in VASP 6.6.1, with static nuclei and a 600 eV cutoff, on a neutral periodic film of Zr12O24 with 14 Å of vacuum and a dipole correction. It was cut from the crystal's r²SCAN+rVV10 structure (indexed on a cell of 5.130, 5.234 and 5.291 Å at 90.0°, 99.1° and 90.0°), with a face of 5.130 × 5.291 Å at 80.9°. Energies are on a 2×2 k-mesh that is shifted off Γ. Levels are on a 2×2 one with Γ, which can miss a band's edge, and so are HSE06's energies, as differences from r²SCAN+rVV10's. One-shot HSE06 is HSE06's energy and levels on r²SCAN+rVV10's orbitals, without self-consistency. There is no vibrational energy, substrate or electrode. It began as the film that was found at that lattice with the help of the learned potential PET-MAD, whose search is in its own record, and r²SCAN+rVV10 then relaxed its atoms and its face's cell, with steps from PET-MAD. Areas are those before that, and its bonds are compared with the crystal's with that strain undone. Every atom was free, with no symmetry. The other functionals' values are single points on that structure and on its crystal's. By our own marks, a film keeps its phase if at most a twentieth of its middle layers' bonds break, as few are new, and as vectors they lie within 0.42 Å of the crystal's on average. A bond that moves by over 1.2 Å counts as broken.", "known_errors": ["r²SCAN+rVV10's bare surface energies, as means over Wulff shapes, against 17 measured on oxides, nearly all by calorimetry on powders: 28% off on average (our mark is 25%), and 7 are too large in size; the changes between them are 79% off (mark 50%), and 37 of 49 go the right way. This missed our marks. The measurements disagree too: monoclinic ZrO2 has 3.45 J/m² by its heat of solution (Radha et al., 2009), and 1.93 by that of adsorbing water (Drazin and Castro, 2015).", "r²SCAN+rVV10's shifts of the outer atoms, against 18 from diffraction on TiO2, Al2O3, MgO and ZnO: 64% off on average (our mark is 40%), and 12 are too large in size; 16 of 18 have the right sign. This missed our marks.", "The crystals' ionisation energies in HSE06, one-shot or self-consistent, against 9 from photoemission on oxides and GaN: 7% off on average (our mark is 10%), and 3 are too large in size; the changes between them are 71% off (mark 50%), and 24 of 27 go the right way. This missed our marks.", "A search with twice the effort, from another seed, found a lower form, by over 0.02 J/m², in 0 of 40 bare films that keep their phase. The largest gain was 0.00 J/m², or 0% of their mean surface energy.", "The records give the forms so found, but a film with no such start may have missed as much.", "In PBEsol, Quantum ESPRESSO's energies for each area differ from VASP's by 1.1% on average, in 82 of our bare films.", "On average over the 319 of our bare ZrO2 films that had both, one-shot HSE06 differs from self-consistent HSE06 by 0.2% in the energy for each area, +0.05 eV (+0.6%) in the ionisation energy and +0.12 eV (+2.4%) in the gap."], "thickness_at_the_crystal's_density_nm": 1.57, "r²SCAN+rVV10_phase": "Of the 42 bonds that its middle has as cut, it has broken 2, and it has made 0 new. As vectors they lie 0.27 Å from the crystal's. The coordination there is 6.6. So it keeps its phase.", "energies": {"about": "The film's energy over that of its crystal, for the area of its two faces, so it's their mean.", "surface_energy_J_per_m2": {"r²SCAN+rVV10": 1.554, "r²SCAN": 1.353, "PBEsol": 1.277, "LDA": 1.489, "one-shot HSE06": 1.241, "HSE06": 1.242, "spread_as_percent_of_the_main_value": 20}, "the_compound's_usual_phase": "monoclinic (P2₁/c)", "the_film's_energy_over_that_phase's_crystal_meV_per_cation": {"r²SCAN+rVV10": 433.3, "r²SCAN": 377.1, "PBEsol": 355.9, "LDA": 415.0, "one-shot HSE06": 345.9, "HSE06": 346.3}}, "r²SCAN+rVV10_stress": {"principal_strains_percent": [0.23, -2.12], "energy_gained_by_freeing_the_lattice_meV_per_cation": 13.3}, "levels_eV": {"the_top's_vacuum_over_the_bottom's": {"r²SCAN+rVV10": 0.0, "r²SCAN": 0.0, "PBEsol": 0.0, "LDA": 0.0, "HSE06": 0.0}, "about_the_edges": "Against the vacuum beside each face. The film's own edges are its last filled and first empty levels, wherever in the film they lie. The crystal's edges are those of the bulk, placed by the mean potential at the middle layers' cations, so they leave out surface states and confinement.", "the_film's_own_edges": {"r²SCAN+rVV10": {"top": {"ionisation_energy": 8.21, "electron_affinity": 4.17}, "bottom": {"ionisation_energy": 8.21, "electron_affinity": 4.17}, "gap": 4.04}, "one-shot HSE06": {"top": {"ionisation_energy": 8.95, "electron_affinity": 3.7}, "bottom": {"ionisation_energy": 8.95, "electron_affinity": 3.7}, "gap": 5.25}, "HSE06": {"top": {"ionisation_energy": 8.97, "electron_affinity": 3.81}, "bottom": {"ionisation_energy": 8.97, "electron_affinity": 3.81}, "gap": 5.16}}, "the_crystal's_edges": {"r²SCAN+rVV10": {"top": {"ionisation_energy": 8.06, "electron_affinity": 3.92}, "bottom": {"ionisation_energy": 8.06, "electron_affinity": 3.92}, "gap": 4.14}, "one-shot HSE06": {"top": {"ionisation_energy": 8.79, "electron_affinity": 3.48}, "bottom": {"ionisation_energy": 8.79, "electron_affinity": 3.48}, "gap": 5.31}, "HSE06": {"top": {"ionisation_energy": 8.8, "electron_affinity": 3.58}, "bottom": {"ionisation_energy": 8.8, "electron_affinity": 3.58}, "gap": 5.22}}}, "r²SCAN+rVV10_structure": {"about": "Coordinations are Hoppe's effective ones, with their weighted bond lengths. An anion's charge is Bader's, with its hydrogens'. A face's anions are those down to 1.2 Å under its outer layer of cations.", "space_group_within_0.05_A": "Pc", "its_cut_leaves_two_like_faces": true, "the_crystal": {"coordination": 6.7, "bond_A": 2.143, "bader_charge_e": 2.67, "anions": ["4 O on 3 cations at 2.10 Å, -1.31 e", "4 O on 4 cations at 2.21 Å, -1.36 e"]}, "layers_of_cations_from_the_top": {"coordination": [5.2, 6.4, 6.6, 6.6, 6.4, 5.2], "bond_A": [2.082, 2.137, 2.131, 2.131, 2.137, 2.082], "bader_charge_e": [2.62, 2.66, 2.67, 2.67, 2.66, 2.62]}, "spacings_between_them_A": [2.439, 2.686, 2.62, 2.686, 2.439], "their_changes_from_the_crystal's_percent": [-6.8, 2.7, 0.1, 2.7, -6.8], "each_face's_anions_and_any_foreign_ones_inside": {"top": ["2 O on 2 cations at 1.98 Å, -1.24 e", "2 O on 4 cations at 2.23 Å, -1.38 e"], "bottom": ["2 O on 2 cations at 1.98 Å, -1.24 e", "2 O on 4 cations at 2.23 Å, -1.38 e"]}, "cell_A": [[5.131, -0.034, 0.0], [0.806, 5.119, 0.0], [0.0, 0.0, 29.0]], "fractional_positions": {"O": "0.5029 0.5048 0.7584; 0.0048 0.0013 0.7580; 0.0034 0.5065 0.6944; 0.5037 0.0007 0.6926; 0.5123 0.4973 0.6682; 0.9977 0.0218 0.6662; 0.1000 0.6154 0.6066; 0.5410 0.0244 0.5980; 0.6073 0.5362 0.5812; 0.0682 0.1462 0.5775; 0.9369 0.8368 0.5169; 0.4516 0.0311 0.5029; 0.4516 0.5311 0.4971; 0.9369 0.3368 0.4831; 0.0682 0.6462 0.4225; 0.6072 0.0362 0.4188; 0.5410 0.5244 0.4020; 0.1000 0.1154 0.3934; 0.9977 0.5217 0.3338; 0.5122 0.9972 0.3318; 0.5036 0.5006 0.3074; 0.0034 0.0064 0.3056; 0.0048 0.5011 0.2420; 0.5028 0.0047 0.2416", "Zr": "0.7535 0.2518 0.7220; 0.2555 0.7533 0.7218; 0.7522 0.7420 0.6385; 0.2490 0.2601 0.6371; 0.2883 0.7961 0.5526; 0.7345 0.2288 0.5377; 0.7345 0.7288 0.4623; 0.2883 0.2960 0.4474; 0.2490 0.7600 0.3629; 0.7522 0.2419 0.3615; 0.2555 0.2532 0.2782; 0.7535 0.7517 0.2780"}}, "run_times": ["a crystal's r²SCAN+rVV10 relaxation in VASP, with steps from PET-MAD, 10 runs (12 to 24 atoms): 274 to 1,537 s each on 16 vCPUs (AMD EPYC, Intel Xeon).", "a search of the faces with the learned potential PET-MAD, 2 runs (36 atoms): 97 to 183 s each on 16 vCPUs (AMD EPYC, Intel Xeon).", "a film's r²SCAN+rVV10 relaxation in VASP, with steps from PET-MAD, 2 runs (36 atoms): 477 to 1,156 s each on 16 vCPUs (AMD EPYC, Intel Xeon).", "relaxations with the learned potential PET-MAD, 2 runs (36 atoms): 33 to 37 s each on 8 vCPUs (AMD EPYC).", "a film's single points in VASP, in r²SCAN+rVV10, r²SCAN, PBEsol and the LDA, with Bader's charges by critic2 (36 atoms): 568 s on 16 vCPUs (AMD EPYC).", "a film's one-shot HSE06 single point in VASP, after one in r²SCAN+rVV10 (36 atoms): 388 s on 16 vCPUs (AMD EPYC).", "a film's HSE06 single point in VASP, after one in r²SCAN+rVV10 (36 atoms): 2,117 s on 32 vCPUs (AMD EPYC).", "a crystal's single points in VASP, in r²SCAN+rVV10, r²SCAN, PBEsol and the LDA, with Bader's charges by critic2 (12 atoms): 173 s on 8 vCPUs (AMD EPYC).", "a crystal's one-shot HSE06 single point in VASP, after one in r²SCAN+rVV10, 2 runs (12 atoms): 112 to 197 s each on 8 vCPUs (AMD EPYC).", "a crystal's HSE06 single point in VASP, after one in r²SCAN+rVV10 (12 atoms): 1,066 s on 16 vCPUs (AMD EPYC).", "a crystal's single points in VASP, in r²SCAN+rVV10, r²SCAN, PBEsol and the LDA, with Bader's charges by critic2 (12 atoms): 179 s on 16 vCPUs (AMD EPYC).", "a crystal's HSE06 single point in VASP, after one in r²SCAN+rVV10 (12 atoms): 1,148 s on 32 vCPUs (AMD EPYC).", "a crystal's r²SCAN+rVV10 relaxation in VASP, with steps from PET-MAD, 2 runs (12 atoms): 330 to 446 s each on 8 vCPUs (Intel Xeon)."]}